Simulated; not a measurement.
{"formula": "LiTlTc2O8", "space_group": "C2/m", "property": "orbital make-up of the electronic states", "method": {"name": "r²SCAN, with Löwdin's projections of the states", "program": "our DFT code", "known_error": "In our tests on 61 crystals, our DFT code and VASP agreed within 0.05 eV on a centre and 1 point on a share nine times in ten, but another choice of orbitals often changes a share by 10 to 60% of itself, and typically moves a centre by 0.1 eV, or by 0.3 for an early metal's d and 0.7 for a metal's p."}, "notes": ["Our DFT code projects the states on free atoms' orbitals, made orthogonal by Löwdin's method, and our own script averages over energy, so counts and shares are approximate.", "A shell's centre is the mean energy of the middle 80% of its filled states, over all its element's atoms, and its marks are the means around their 10% and 90% points. Its count includes its share of the bonds, so a formally empty shell has one too.", "What a shell has below the lowest energy that is counted, as in the 2s bands of N, O and F, is left out, so its count can be short.", "Energies are from the valence-band top, and states are counted down to −12 eV, or −17 for Tl 6s. A shell may have gaps between its marks, so its centre is a mean and needn't be a level. Weight in a distant band can pull a mark far out, and the centre too.", "The shares of the highest filled and the lowest empty state are means over any states that are degenerate with them. Those within 0.3 eV can differ, since a flatter band nearby can outweigh that state.", "The rest of the states lies in shells that aren't named, such as most elements' outer s, or in no orbital, as between the atoms. Most metals' empty p shells aren't projected on, so their neighbours' counts and shares take in part of that weight.", "These states are calculated without spin–orbit coupling, which would split Tl 6p.", "The remaining notes are on the crystal's structure and ground state.", "The gap in r²SCAN is typically 20 to 30% too narrow, by our tests."], "values": {"filled_shells": {"Tl 6s": {"electrons_per_atom": 1.9, "centre_eV": -1.91, "lower_mark_eV": -4.9, "upper_mark_eV": -0.3}, "Tl 6p": {"electrons_per_atom": 0.4, "centre_eV": -3.08, "lower_mark_eV": -5.0, "upper_mark_eV": -1.2}, "Tc 4d": {"electrons_per_atom": 4.2, "centre_eV": -4.62, "lower_mark_eV": -5.2, "upper_mark_eV": -4.0}, "O 2p": {"electrons_per_atom": 4.7, "centre_eV": -2.25, "lower_mark_eV": -4.8, "upper_mark_eV": -0.8}}, "shares_within_0.3_eV_of_the_valence_band_top_percent": {"O 2p": 60, "Tl 6s": 33, "Tc 4d": 3, "the rest": 3}, "shares_within_0.3_eV_of_the_conduction_band_bottom_percent": {"Tc 4d": 49, "O 2p": 43, "Tl 6p": 5, "the rest": 3}, "shares_of_the_highest_filled_state_percent": {"O 2p": 59, "Tl 6s": 36, "Tc 4d": 3, "the rest": 3}, "shares_of_the_lowest_empty_state_percent": {"Tc 4d": 51, "O 2p": 39, "Tl 6p": 6, "the rest": 3}}, "structure": {"cell": {"a": 8.779, "b": 5.864, "c": 7.832, "beta": 96.57}, "sites": [["Li", "2a", 0, 0, 0], ["Tl", "2c", 0, 0, 0.5], ["Tc", "4i", 0.3809, 0, 0.2096], ["O", "4i", 0.232, 0, 0.0504], ["O", "4i", 0.3165, 0, 0.4082], ["O", "8j", 0.0094, 0.2593, 0.8075]], "relaxed_in": "r²SCAN", "starting_structure": "a calculated one from the Alexandria database"}, "ground_state": {"method": "r²SCAN", "program": "our DFT code", "energy_above_hull_meV_per_atom": 10, "magnetic_order": "none"}, "run_times": {"this_property": ["Our DFT code, r²SCAN single point with density of states (12 atoms, 100 k-points, 1,008-point k-mesh for the density of states): 26 s on 16 vCPUs (Intel Xeon)."]}}